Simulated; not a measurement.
{"formula": "Rh14CuAl", "space_group": "P4/mmm", "property": "magnetic ground state among collinear orders", "method": {"name": "r²SCAN", "program": "dft", "known_error": "On metals with no moment on V to Ni or in an f shell in our tests, it told rightly whether a magnet has a net moment or is an antiferromagnet in 4 of 7, gave moments to 7 of 18 that have no magnetic order, and made weak magnets' moments several times too large. Its competing phases and elements may have used any of our builds. Put on one zero, their energies agreed within 0.13 meV per atom in nine of ten, but about one magnetic run in fifty ended in another state."}, "structure": {"cell": {"a": 5.357, "c": 7.588}, "sites": [["Rh", "1a", 0, 0, 0], ["Rh", "1c", 0.5, 0.5, 0], ["Rh", "2e", 0, 0.5, 0.5], ["Rh", "2f", 0, 0.5, 0], ["Rh", "8r", 0.2501, 0.2501, 0.249], ["Cu", "1b", 0, 0, 0.5], ["Al", "1d", 0.5, 0.5, 0.5]], "relaxed_in": "r²SCAN", "starting_structure": "a calculated one from the Alexandria database"}, "values": {"magnetic_order": "none", "kind_of_order_is_decided_in_this_method": true, "net_moment_μB_per_formula_unit": 0.0}, "ground_state": {"method": "r²SCAN", "program": "dft", "energy_above_hull_meV_per_atom": 47}, "notes_on_the_results": {"notes": ["No lower state came from starting with parallel or opposed spins."]}}